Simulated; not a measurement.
{"material": "amorphous Sc₀.₉Nd₀.₁O₁.₅ on GaN", "family": "amorphous insulators on GaN and silicon carbide", "design": {"channel": "GaN", "host": "Sc", "guest": "Nd", "share": 0.1, "nitrogen": 0}, "what": "one cell of amorphous Sc₀.₉Nd₀.₁O₁.₅", "formula": "Nd4Sc38O63", "method": "Quenched from the melt with the learned potential PET-MAD, which also gave the vibrations, and relaxed with its cell in r²SCAN (our DFT code). The gap with vibrations is from one snapshot, so its difference from the gap at rest is noisy. A gap is at Γ. It passes over one filled level for every 20 anions, and up to as many empty ones that are spread over fewer than ten atoms. Our DFT code is version 0.2.0, and VASP is version 6.6.1, in our patched build r10. PET-MAD gives forces in two ways, as the gradient of its energy and by a quicker direct prediction, which needn't agree with it. This cell was quenched with the gradient, and the glasses in the method's own check against measurements with the direct forces. The optical permittivity is from r²SCAN in VASP.", "check_against_measurements": {"summary": "Barriers for holes were compared with 18 photoemission values from three groups, mostly of simple oxides on GaN. A change of insulator within one group's values was 0.63 eV off, against 1.03 eV for predicting no change, but among the metal oxides alone it was hardly better than predicting no change. Barriers for electrons failed the same check (1.6 eV off, no better than no change), and oxynitrides, the interface's own dipole and the other properties are unchecked.", "properties": {"barrier for holes": {"bar": "missed, with an error in a change of 0.63 eV, where 0.5 was allowed and predicting no change gives 1.03", "least_change_taken_as_resolved": "0.65 eV"}}, "failed": {"barrier for electrons": "an error in a change of 1.63 eV, against a bar of 0.50 and 1.60 for predicting no change"}}, "known_limit": "Against 12 measured cases on GaN and SiC, ten of this method's conduction edges were within about 0.8 eV, as often high as low. MgO's was about 3 eV too low, and that of an oxide of Al and Ti 1.5 eV too high. So a change in the barrier for electrons between insulators was no better than predicting none. Where our DFT code holds a lanthanide's 4f shell in the core, it uses pslibrary's PAW files with an added f projector. That projector was set by agreement with VASP, so a repeat in VASP isn't wholly independent.", "caveats": ["The learned potential treated Nd as La. DFT has Nd with its 4f shell in the core, so the edges leave out any 4f levels.", "By our own rule, a cell is partly crystallised if its cations' strongest Bragg peak is over half a perfect crystal's. Glassy ones have 0.15 to 0.4 of it, and some lie between.", "The hybrid's gaps of these glasses can miss those of real films by about 2 eV either way. Silica's is 9.9 eV against a measured 8.9 (Afanas'ev and Stesmans, 2000), and MgO's barriers on GaN are 2.3 eV for holes and 0.1 for electrons, against a measured 1.2 and 2.8 (Supardan and colleagues, 2019)."], "quench_ps": 14.4, "partly_crystallised": false, "density_g_cm3": 4.111, "optical_permittivity_zz": 4.23, "gap_ev": {"r2scan": 4.148, "hse06": 5.265, "dielectric_dependent_pbe0": 5.89, "dielectric_dependent_pbe0_with_vibrations": 5.745}, "cations": {"Nd": {"anions_around": 6.75, "median_bond_angstrom": 2.421}, "Sc": {"anions_around": 5.789, "median_bond_angstrom": 2.108}}, "largest_force_left_ev_angstrom": 0.02, "structure_from_learned_potential": {"lattice_angstrom": [[11.086, 0.0, 0.0], [0.0, 11.086, 0.0], [0.0, 0.0, 11.086]], "sites_fractional": [["O", 0.0439, 0.4445, 0.6992], ["Nd", 0.0575, 0.2988, 0.5191], ["Sc", 0.3622, 0.0723, 0.9171], ["Sc", 0.8149, 0.9944, 0.2448], ["Sc", 0.4259, 0.9353, 0.6654], ["Sc", 0.6882, 0.4574, 0.1898], ["O", 0.0911, 0.1927, 0.8782], ["O", 0.4855, 0.8138, 0.7804], ["O", 0.9026, 0.9648, 0.6248], ["O", 0.5839, 0.5993, 0.8213], ["O", 0.8269, 0.8007, 0.2215], ["O", 0.8941, 0.5879, 0.5127], ["Sc", 0.1475, 0.0599, 0.2084], ["Sc", 0.7163, 0.2928, 0.9565], ["O", 0.6833, 0.3386, 0.5946], ["Sc", 0.8905, 0.8505, 0.769], ["Nd", 0.7568, 0.1127, 0.6799], ["Sc", 0.6685, 0.7221, 0.1761], ["Nd", 0.0643, 0.5783, 0.3491], ["Sc", 0.3641, 0.5636, 0.1681], ["O", 0.8968, 0.3558, 0.3977], ["O", 0.2476, 0.6678, 0.2911], ["O", 0.8284, 0.3637, 0.0992], ["O", 0.7649, 0.1715, 0.2389], ["O", 0.5093, 0.7873, 0.3215], ["Sc", 0.1028, 0.0901, 0.7223], ["Sc", 0.5871, 0.4552, 0.7089], ["O", 0.1288, 0.043, 0.5364], ["O", 0.7769, 0.591, 0.089], ["Sc", 0.3899, 0.2568, 0.7127], ["O", 0.0281, 0.9564, 0.8375], ["O", 0.3869, 0.5433, 0.9728], ["Sc", 0.5921, 0.9516, 0.4229], ["O", 0.8928, 0.7363, 0.923], ["O", 0.959, 0.2095, 0.6733], ["Sc", 0.9701, 0.3291, 0.8213], ["O", 0.4621, 0.9512, 0.0025], ["Sc", 0.6075, 0.7224, 0.6755], ["Sc", 0.1809, 0.8284, 0.7548], ["O", 0.0089, 0.7885, 0.4033], ["O", 0.2627, 0.9919, 0.7892], ["O", 0.0328, 0.4258, 0.2052], ["O", 0.0796, 0.9208, 0.1015], ["Sc", 0.1786, 0.2731, 0.0209], ["Sc", 0.605, 0.159, 0.1689], ["O", 0.6269, 0.7683, 0.0065], ["O", 0.5846, 0.3413, 0.0958], ["O", 0.5798, 0.8617, 0.5722], ["O", 0.3617, 0.748, 0.098], ["Sc", 0.3332, 0.7965, 0.4317], ["Sc", 0.9862, 0.9577, 0.4671], ["O", 0.4832, 0.1864, 0.2978], ["O", 0.8348, 0.4719, 0.8491], ["O", 0.4687, 0.0989, 0.7467], ["Sc", 0.4387, 0.8999, 0.1763], ["Sc", 0.6586, 0.9558, 0.969], ["O", 0.6446, 0.1044, 0.5018], ["Sc", 0.834, 0.7463, 0.4056], ["Sc", 0.4471, 0.7207, 0.927], ["O", 0.2737, 0.918, 0.2622], ["O", 0.3962, 0.4623, 0.3341], ["O", 0.9779, 0.0626, 0.3148], ["Sc", 0.5394, 0.5984, 0.3837], ["O", 0.5433, 0.5806, 0.1881], ["O", 0.3303, 0.2706, 0.8912], ["O", 0.2643, 0.7156, 0.8605], ["O", 0.7806, 0.9177, 0.4125], ["O", 0.8358, 0.9734, 0.0552], ["O", 0.0392, 0.7199, 0.7165], ["O", 0.6305, 0.1342, 0.9926], ["Sc", 0.3473, 0.2967, 0.2738], ["Sc", 0.3458, 0.47, 0.5126], ["Sc", 0.9278, 0.5871, 0.6907], ["Sc", 0.1932, 0.7836, 0.1586], ["O", 0.1758, 0.4663, 0.4839], ["O", 0.0381, 0.1815, 0.1114], ["O", 0.7401, 0.9498, 0.8129], ["O", 0.8489, 0.1974, 0.8866], ["O", 0.6378, 0.402, 0.3558], ["O", 0.2797, 0.8257, 0.6037], ["O", 0.4043, 0.9824, 0.4737], ["O", 0.0479, 0.6659, 0.1298], ["O", 0.2291, 0.2151, 0.6469], ["Sc", 0.9591, 0.5045, 0.0648], ["Sc", 0.9695, 0.0748, 0.9694], ["Nd", 0.2201, 0.5261, 0.8132], ["Sc", 0.9358, 0.8059, 0.0765], ["O", 0.7816, 0.703, 0.7214], ["O", 0.3117, 0.3795, 0.1189], ["O", 0.3973, 0.4471, 0.6944], ["O", 0.6137, 0.9732, 0.2109], ["O", 0.0827, 0.428, 0.949], ["O", 0.4098, 0.2788, 0.5154], ["Sc", 0.4503, 0.3781, 0.9772], ["Sc", 0.7627, 0.462, 0.4736], ["O", 0.2738, 0.122, 0.0819], ["O", 0.7242, 0.6157, 0.3355], ["Sc", 0.7455, 0.6329, 0.9078], ["Sc", 0.2878, 0.1189, 0.4879], ["Sc", 0.5779, 0.2566, 0.4508], ["Sc", 0.9227, 0.271, 0.2313], ["O", 0.6204, 0.5709, 0.5603], ["O", 0.2114, 0.1965, 0.3421], ["O", 0.5755, 0.3365, 0.8442], ["O", 0.4004, 0.6409, 0.495]]}, "structure_after_r2scan": {"lattice_angstrom": [[10.925, -0.078, 0.194], [-0.078, 11.287, -0.603], [0.194, -0.603, 10.825]], "sites_fractional": [["O", 0.0136, 0.4191, 0.6628], ["Nd", 0.0583, 0.2709, 0.4886], ["Sc", 0.3526, 0.1003, 0.9487], ["Sc", 0.8099, 0.0096, 0.256], ["Sc", 0.4454, 0.9456, 0.6979], ["Sc", 0.6595, 0.4367, 0.1447], ["O", 0.0435, 0.2075, 0.8602], ["O", 0.5112, 0.8342, 0.8182], ["O", 0.9088, 0.8711, 0.5937], ["O", 0.5707, 0.6034, 0.8134], ["O", 0.8253, 0.815, 0.2245], ["O", 0.9248, 0.6056, 0.4914], ["Sc", 0.1109, 0.0777, 0.1899], ["Sc", 0.6375, 0.2196, 0.9005], ["O", 0.7398, 0.3505, 0.5576], ["Sc", 0.9067, 0.8306, 0.7732], ["Nd", 0.773, 0.0471, 0.6453], ["Sc", 0.6748, 0.719, 0.1869], ["Nd", 0.0767, 0.5441, 0.3374], ["Sc", 0.3596, 0.5747, 0.1836], ["O", 0.9329, 0.3762, 0.3748], ["O", 0.2574, 0.6636, 0.334], ["O", 0.815, 0.3629, 0.0765], ["O", 0.7382, 0.1849, 0.2714], ["O", 0.5228, 0.7809, 0.335], ["Sc", 0.1259, 0.0949, 0.7201], ["Sc", 0.631, 0.4405, 0.6882], ["O", 0.1666, 0.9825, 0.5473], ["O", 0.7581, 0.5835, 0.0707], ["Sc", 0.3718, 0.3014, 0.7026], ["O", 0.0355, 0.961, 0.8187], ["O", 0.359, 0.5487, 0.9695], ["Sc", 0.5991, 0.9478, 0.4375], ["O", 0.8975, 0.7288, 0.9322], ["O", 0.9751, 0.1256, 0.6101], ["Sc", 0.9301, 0.3363, 0.7981], ["O", 0.4618, 0.0146, 0.0643], ["Sc", 0.599, 0.7137, 0.6701], ["Sc", 0.1893, 0.8405, 0.7671], ["O", 0.034, 0.8081, 0.3646], ["O", 0.2806, 0.01, 0.8022], ["O", 0.0355, 0.4098, 0.1641], ["O", 0.1168, 0.9067, 0.1234], ["Sc", 0.1284, 0.2944, 0.0207], ["Sc", 0.5815, 0.1396, 0.1734], ["O", 0.5937, 0.7932, 0.0403], ["O", 0.5462, 0.3011, 0.0649], ["O", 0.6146, 0.8751, 0.6031], ["O", 0.3507, 0.7459, 0.1218], ["Sc", 0.3562, 0.7913, 0.457], ["Sc", 0.0056, 0.9695, 0.4737], ["O", 0.4663, 0.2078, 0.3165], ["O", 0.8021, 0.4802, 0.7981], ["O", 0.5267, 0.0815, 0.8314], ["Sc", 0.4514, 0.8865, 0.1907], ["Sc", 0.6162, 0.9466, 0.9383], ["O", 0.6254, 0.1164, 0.5235], ["Sc", 0.8599, 0.7677, 0.4173], ["Sc", 0.4367, 0.7105, 0.9373], ["O", 0.302, 0.9171, 0.3134], ["O", 0.4186, 0.4667, 0.3378], ["O", 0.9762, 0.0835, 0.3309], ["Sc", 0.5597, 0.5865, 0.3838], ["O", 0.5418, 0.5763, 0.1764], ["O", 0.303, 0.2693, 0.8854], ["O", 0.269, 0.7455, 0.8781], ["O", 0.7928, 0.9473, 0.4279], ["O", 0.8849, 0.9767, 0.0788], ["O", 0.0592, 0.6946, 0.7306], ["O", 0.6966, 0.1063, 0.0176], ["Sc", 0.32, 0.3078, 0.2785], ["Sc", 0.353, 0.4855, 0.5183], ["Sc", 0.9269, 0.5777, 0.6714], ["Sc", 0.1812, 0.7918, 0.2287], ["O", 0.2045, 0.4126, 0.4225], ["O", 1.0, 0.1799, 0.0941], ["O", 0.7791, 0.954, 0.834], ["O", 0.7989, 0.2046, 0.8136], ["O", 0.663, 0.4133, 0.3228], ["O", 0.3186, 0.8166, 0.6388], ["O", 0.4264, 0.9718, 0.513], ["O", 0.0488, 0.6553, 0.1443], ["O", 0.2494, 0.1967, 0.6099], ["Sc", 0.9394, 0.5161, 0.0664], ["Sc", 0.8981, 0.0814, 0.9411], ["Nd", 0.1815, 0.5619, 0.8376], ["Sc", 0.9553, 0.8142, 0.0879], ["O", 0.7793, 0.7, 0.724], ["O", 0.2917, 0.4034, 0.1307], ["O", 0.2957, 0.4564, 0.694], ["O", 0.6113, 0.9815, 0.2507], ["O", 0.0384, 0.4401, 0.9249], ["O", 0.4846, 0.3607, 0.5643], ["Sc", 0.4142, 0.3859, 0.9743], ["Sc", 0.7872, 0.4785, 0.4438], ["O", 0.2411, 0.1664, 0.0897], ["O", 0.7381, 0.6391, 0.3428], ["Sc", 0.7385, 0.6336, 0.8944], ["Sc", 0.2936, 0.0692, 0.4546], ["Sc", 0.612, 0.2611, 0.4395], ["Sc", 0.8899, 0.2838, 0.2108], ["O", 0.6503, 0.5631, 0.557], ["O", 0.205, 0.1724, 0.3406], ["O", 0.5332, 0.3427, 0.815], ["O", 0.4409, 0.6462, 0.525]]}, "run_times": ["r²SCAN and HSE06 on the channel's crystal in our DFT code (4 atoms): 11 s on 16 vCPUs (Intel Xeon).", "melt and quench of the insulator on the channel with PET-MAD, 10 runs (287 atoms): 854 to 2,397 s each on 16 vCPUs (AMD EPYC, Intel Xeon).", "r²SCAN relaxation of the stack in our DFT code, 10 runs (377 atoms): 434 to 1,549 s each on 16 vCPUs (Intel Xeon).", "melt, quench and vibrations of the glass with PET-MAD, on its energy's gradient, 6 runs (105 atoms): 2,970 to 3,325 s each on 4 vCPUs (AMD EPYC).", "r²SCAN relaxation of the glass in our DFT code, 6 runs (105 atoms): 116 to 597 s each on 16 vCPUs (AMD EPYC).", "levels of the glass in our DFT code, once with HSE06 and twice with dielectric-dependent PBE0, 6 runs (105 atoms): 221 to 274 s each on 16 vCPUs (AMD EPYC)."]}